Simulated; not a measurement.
{"title": "Si₂H₆(g) → SiH₃* + SiH₃*, at the two atoms of one dimer (bare Si and bare Si) on otherwise H-covered Si(001)-2×1, with one P atom just under the site", "sort": "dissociative adsorption", "process": "epitaxy on Si from the vapour, or its doping, pretreatment or contamination", "equation": "Si₂H₆(g) → SiH₃* + SiH₃*", "surface": "H-covered Si(001)-2×1, with one P atom just under the site: rows of dimers, eight to a cell. Each dangling bond bears H, except at the reacting site. The site is the two atoms of one dimer (Si and Si), which are bare. What it costs to uncover a site isn't counted. In the equation, * marks a group on the surface.", "molecules": ["disilane"], "series": [{"series": "dissociative adsorption, as a guest atom changes (reaction: Si₂H₆(g) → SiH₃* + SiH₃*; crystal: Si; face: (001)-2×1; cover of the other sites: H; at the two atoms of one dimer (bare Si and bare Si))", "what_changes": "a guest atom", "here": "with one P atom just under the site"}, {"series": "dissociative adsorption, as the reaction changes (crystal: Si; face: (001)-2×1; cover of the other sites: H; a guest atom: with one P atom just under the site; at the two atoms of one dimer (bare Si and bare Si))", "what_changes": "the reaction", "here": "Si₂H₆(g) → SiH₃* + SiH₃*"}], "method": {"slab": "The slab has 7 atomic layers, and was built at the bulk's r²SCAN+rVV10 lattice constants. Its lowest two layers are held, as is the underside's ending of H. The top's reconstruction and cover were chosen, and weren't tested against others. For this record DFT relaxed all but the 64 held atoms of the slab's 158 (Si₁₁₁PH₄₆), in a periodic cell of 15.37 by 15.37 Å at 90° (2.36 nm²) that is 27.5 Å high.", "dft": "Plane-wave PAW DFT in our DFT code, with a cutoff of 510 eV (around which the plane waves fade out), the single k-point (0.25, 0.25), Gaussian smearing of 0.02 eV and a dipole correction. Each gas is one molecule in a box, at the same cutoff. Structures were converged on r²SCAN+rVV10's own forces, to 0.03 eV/Å unless a doubt says otherwise, by our optimiser, in which a learned potential only chooses the next point. Each energy is then a single point with a search for lower electronic states, magnetic ones included. The values in HSE06-D3(BJ), rev-vdW-DF2 and RPBE are such single points on r²SCAN+rVV10's structures, and not those methods' own minima or saddles. RPBE has no dispersion term, so can put a state that dispersion binds, as it does a large adsorbed molecule, far too high.", "search": "Paths were searched with the potential PET-MAD (PET-MAD-S 1.6, learned from r²SCAN without spin), with D3(BJ) added. From 2 choices of reacting atoms it relaxed 309 poses with the bonds half made, tried to climb from 31 of them to saddles, and drove the bonds from 30 other starts, and found 29 paths, repeats included. 2 of the lowest paths were then tried in DFT. A path, or another reaction altogether, may exist.", "zero_point_terms": "They are harmonic, from the vibrations of 14 atoms at and around the reacting bonds, with all the others held. Each is for r²SCAN+rVV10's own states, and needn't suit a method whose value is between others.", "warnings": "The optimiser's points go through the program's interface for dynamics, which can warn of a trajectory's energy whenever the search jumps to an unrelated structure. A real change of electronic state at a given structure shows against its single point, and is then listed as a doubt."}, "known_errors": ["This sort of step missed our check against measurements. Against 3 measured activation energies of hydrides' and HCl's sticking on Si(001) and Ge(001), with zero-point terms added and the lowest of our mechanisms for each, r²SCAN+rVV10 was off by 0.33 eV on average (98% of their mean size), and too low in each. On the same structures the error was 0.26 eV (77%) in HSE06-D3(BJ), 0.21 eV (62%) in rev-vdW-DF2, 0.19 eV (57%) in RPBE. An apparent activation energy of sticking is only a rough measure of the saddle's energy from the gas.", "In 94 random steps of this kind, a second search with two to four times the tries found a path more than 0.1 eV lower, or one with no barrier, in 6, where barriers averaged 1.0 eV. Six slower ones hadn't ended, and neither search can find a mechanism that wasn't among its routes.", "On our structures, mostly of non-metals, VASP's single points repeated 133 of r²SCAN+rVV10's barriers to 0.008 eV on average (1% of their mean size), and 159 reaction energies to 0.012 eV (1%). A finer k-mesh moved such values by under 0.01 eV on average (under 1%), and by 0.17 eV at most.", "Energies are electronic ones, extrapolated to no smearing, with no zero-point, thermal or entropy terms and no spin–orbit coupling. They hold for this slab and coverage, and the slab's size wasn't varied for this case."], "reacting_bonds": {"where_the_product's_search_began": "SiH₃ goes to a surface Si atom and SiH₃ to the other", "bonds_to_form": ["Si159–Si12", "Si160–Si11"], "bonds_to_break": ["Si159–Si160"]}, "outcome": "No path for this step was found, so the barrier is unknown. One search ended thus: “The search hadn't ended after 540 DFT calculations.” The product is the lowest that a separate search with the potential found, relaxed by DFT.", "values": [{"quantity": "barrier", "definition": "No path was found.", "eV": null}, {"quantity": "adsorption energy", "definition": "The energy of the adsorbed complex less that of the reactants apart. It's negative where the gas binds, before it reacts. Only places near the reacting sites were searched.", "eV": {"r²SCAN+rVV10": -0.41, "HSE06-D3(BJ)": -0.64, "rev-vdW-DF2": -0.44, "RPBE": 0.36}, "agreement": "The slab's 3 methods with dispersion agree on the sign, and span 0.23 eV, or 56% of r²SCAN+rVV10's value. RPBE, without dispersion, has the opposite sign to r²SCAN+rVV10.", "zero_point_term_to_add_eV": {"r²SCAN+rVV10": 0.03}}, {"quantity": "reaction energy", "definition": "The energy of the surface after the step less that of the reactants apart. It's negative where the step releases energy.", "eV": {"r²SCAN+rVV10": -1.73, "HSE06-D3(BJ)": -1.91, "rev-vdW-DF2": -1.64, "RPBE": -0.92}, "agreement": "The slab's 3 methods with dispersion agree on the sign, and span 0.27 eV, or 16% of r²SCAN+rVV10's value. RPBE, without dispersion, has the same sign as r²SCAN+rVV10.", "zero_point_term_to_add_eV": {"r²SCAN+rVV10": 0.05}}], "notes": ["HSE06-D3(BJ)'s values are less sure, since the program warned of the surface after the step (gap may close)."], "states": {"about": "All of these are r²SCAN+rVV10's, unless a key names another method. An atom's number is its place in the cell, and a bonded neighbour is any atom within about 1.3 times the sum of the covalent radii, which at a saddle can be a mere contact. Energies count from the surface before the step, with any arriving gas far away. Stiff vibrations are the harmonic ones above 1300 cm⁻¹, of the atoms around the reacting bonds alone. Bader's charges are left out where their basins were doubtful, and on a slab with covalent bonds between like atoms, where their signs can mislead. Löwdin's are on another scale, and are too positive by the electrons that their orbitals miss, as their mean shows. Atoms' moments are Hirshfeld's. A slab's gap and edges are those of the whole thin slab at its k-points, surface states and underside included, so they aren't the material's own. Those points omit Γ, so they can overstate even the slab's gap, and serve only to compare states. Where a molecule has no bound empty level, its LUMO is a state of its box. The dipole is the whole cell's, and is positive where its positive end is on top.", "in_order": [{"state": "the surface before the step", "is": "a minimum", "bonded_neighbours_Å": {"Si11": "P23 2.38, Si27 2.41, Si12 2.43", "Si12": "Si24 2.34, Si28 2.35, Si11 2.43"}, "loewdin_charges_e": {"Si11": -0.13, "Si12": 0.02, "mean of all atoms": 0.04}, "moments_muB": {"cell": 1.0, "Si12": 0.58}, "gap_eV": {"r²SCAN+rVV10": 1.1, "HSE06-D3(BJ)": 1.41}, "band_edges_from_the_vacuum_eV": {"r²SCAN+rVV10": {"highest_filled": -4.86, "lowest_empty": -3.76}, "HSE06-D3(BJ)": {"highest_filled": -5.01, "lowest_empty": -3.6}}, "dipole_e_Å": 0.05}, {"state": "the arriving gas", "is": "a molecule of Si₂H₆", "lengths_Å": {"Si159–Si160": 2.34}, "stiff_vibrations_per_cm": [2209, 2214, 2215, 2216, 2224, 2225], "bonded_neighbours_Å": {"Si159": "H164 1.48, H165 1.48, H166 1.48, Si160 2.34", "Si160": "H163 1.48, H162 1.48, H161 1.48, Si159 2.34"}, "loewdin_charges_e": {"Si159": 0.4, "Si160": 0.4, "mean of all atoms": 0.05}, "homo_lumo_gap_eV": {"r²SCAN+rVV10": 7.19, "HSE06-D3(BJ)": 7.45}}, {"state": "the adsorbed complex", "is": "a minimum off the path, the lowest that was found with the gas whole, which may lie at another site", "energy_eV": -0.41, "lengths_Å": {"Si159–Si160": 2.35, "Si159–Si12": 3.7, "Si160–Si12": 3.75}, "stiff_vibrations_per_cm": [2181, 2189, 2191, 2199, 2211, 2218], "bonded_neighbours_Å": {"Si12": "Si24 2.34, Si28 2.35, Si11 2.43", "Si159": "H164 1.49, H166 1.49, H165 1.49, Si160 2.35", "Si160": "H163 1.49, H161 1.49, H162 1.49, Si159 2.35"}, "loewdin_charges_e": {"Si12": 0.01, "Si159": 0.37, "Si160": 0.37, "mean of all atoms": 0.04}, "moments_muB": {"cell": 1.0, "Si12": 0.51}, "gap_eV": {"r²SCAN+rVV10": 1.06, "HSE06-D3(BJ)": 1.38}, "dipole_e_Å": 0.05}, {"state": "the surface after the step", "is": "a minimum", "energy_eV": -1.73, "lengths_Å": {"Si159–Si12": 2.34, "Si160–Si11": 2.34, "Si159–Si160": 4.26}, "stiff_vibrations_per_cm": [2194, 2197, 2206, 2209, 2212, 2216], "bonded_neighbours_Å": {"Si11": "P23 2.33, Si27 2.34, Si160 2.34, Si12 2.40", "Si12": "Si159 2.34, Si28 2.35, Si24 2.35, Si11 2.40", "Si159": "H164 1.49, H166 1.49, H165 1.49, Si12 2.34", "Si160": "H162 1.49, H161 1.49, H163 1.49, Si11 2.34"}, "loewdin_charges_e": {"Si11": 0.08, "Si12": 0.01, "Si159": 0.4, "Si160": 0.4, "mean of all atoms": 0.04}, "moments_muB": {"cell": 1.0}, "gap_eV": {"r²SCAN+rVV10": 0.14, "HSE06-D3(BJ)": 0.3}, "band_edges_from_the_vacuum_eV": {"r²SCAN+rVV10": {"highest_filled": -3.56, "lowest_empty": -3.42}, "HSE06-D3(BJ)": {"highest_filled": -3.52, "lowest_empty": -3.23}}, "dipole_e_Å": 0.27}]}, "structures": {"about": "Positions in Å of the reacting groups and the atoms that hold them, with the vacuum along +z. The slab is periodic in its plane, so two bonded atoms may be printed a cell apart. The minima and saddles are r²SCAN+rVV10's.", "the surface before the step": "Si11 8.22 7.60 15.23; Si12 10.63 7.69 14.91; P23 7.84 5.83 13.68; Si24 11.41 5.81 13.78; Si27 7.82 9.50 13.80; Si28 11.41 9.60 13.78", "the surface after the step": "Si11 8.38 7.67 14.87; Si12 10.78 7.69 14.95; P23 7.85 5.76 13.64; Si24 11.43 5.77 13.75; Si27 7.79 9.62 13.72; Si28 11.40 9.61 13.75; Si159 11.55 7.68 17.15; Si160 7.31 7.34 16.93; H161 8.17 6.59 17.88; H162 6.96 8.66 17.52; H163 6.06 6.56 16.70; H164 11.20 6.41 17.83; H165 13.03 7.83 17.15; H166 10.95 8.81 17.92"}, "run_times": ["relaxations with the learned potential PET-MAD and D3(BJ) (158 atoms): 48 s on 8 vCPUs (Intel Xeon).", "search for the step's paths with the learned potential PET-MAD and D3(BJ), 2 runs (166 atoms): 2,130 to 6,609 s each on 16 vCPUs (AMD EPYC, Intel Xeon).", "r²SCAN+rVV10 relaxation in our DFT code, with the learned potential PET-MAD choosing the steps, 8 runs (158 to 166 atoms): 198 to 791 s each on 16 vCPUs (AMD EPYC, Intel Xeon).", "r²SCAN+rVV10 single point in our DFT code, with a search for lower electronic states, 8 runs (158 to 166 atoms): 150 to 335 s each on 16 vCPUs (AMD EPYC).", "r²SCAN+rVV10 relaxation of a molecule in our DFT code, with the learned potential PET-MAD choosing the steps (8 atoms): 16 s on 8 vCPUs (AMD EPYC).", "r²SCAN+rVV10 single point of a molecule in our DFT code, with a search for lower electronic states (8 atoms): 25 s on 8 vCPUs (AMD EPYC).", "r²SCAN+rVV10 search for saddles and their ends in our DFT code, with the learned potential PET-MAD choosing the steps, 2 runs (166 atoms): 26,629 to 42,982 s each on 16 vCPUs (AMD EPYC).", "search for the lowest product with the learned potential PET-MAD and D3(BJ) (166 atoms): 295 s on 16 vCPUs (Intel Xeon).", "rev-vdW-DF2 single point of a molecule in our DFT code, with a search for lower electronic states (8 atoms): 11 s on 8 vCPUs (AMD EPYC).", "RPBE single point of a molecule in our DFT code, with a search for lower electronic states (8 atoms): 6 s on 8 vCPUs (AMD EPYC).", "HSE06-D3(BJ) single point of a molecule in our DFT code, with a search for lower electronic states (8 atoms): 13 s on 8 vCPUs (AMD EPYC).", "rev-vdW-DF2 single point in our DFT code, with a search for lower electronic states, 4 runs (158 to 166 atoms): 86 to 258 s each on 16 vCPUs (AMD EPYC, Intel Xeon).", "RPBE single point in our DFT code, with a search for lower electronic states, 4 runs (158 to 166 atoms): 74 to 168 s each on 16 vCPUs (AMD EPYC, Intel Xeon).", "HSE06-D3(BJ) single point in our DFT code, with a search for lower electronic states, 3 runs (158 to 166 atoms): 20 to 32 s each on one H200.", "r²SCAN+rVV10 force constants by finite differences in our DFT code, 4 runs (158 to 166 atoms): 1,085 to 3,027 s each on 16 vCPUs (AMD EPYC).", "r²SCAN+rVV10 force constants by finite differences in our DFT code (8 atoms): 80 s on 8 vCPUs (AMD EPYC).", "HSE06-D3(BJ) single point in our DFT code, with a search for lower electronic states (166 atoms): 671 s on 16 vCPUs (AMD EPYC)."]}